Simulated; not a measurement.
{"step": "CH3OH* → CH2OH* + H*", "covered_by": "CO*, 6 in the cell, or 6.0 a nm²", "face": "Rh(111)", "about": "Part of a network of reactions for the thermal atomic layer deposition of Rh on itself. The slab was cut from the crystal at rev-vdW-DF2's lattice (a = 3.811 Å), and is 6.6 Å thick, with its lowest 50% of atoms held. In rev-vdW-DF2's tests of this slab with Cl, CO and an adatom, a finer k-mesh than the energies' moved an energy of adsorption by up to 0.01 eV (0.6%), a wider cell (where the site was the same) by 0.04 eV (2.1%), and more held layers by 0.06 eV (3.0%), where the percentages are of those energies' mean size. The clean slab has no moment in rev-vdW-DF2, but r²SCAN+rVV10 has a magnetic state that is 3 meV an atom lower, which isn't used.", "method": "Plane-wave PAW DFT in our DFT code. rev-vdW-DF2 made the structures and vibrations, from starts that learned potentials proposed, and r²SCAN+rVV10, optB88-vdW and RPBE are single points on those structures. optB88-vdW is close kin to rev-vdW-DF2, so their agreement shows little. RPBE has no dispersion, so it binds large fragments too weakly, to the slab and to each other. A star marks what is adsorbed. Energies are electronic, with no zero-point energy unless they say so. PET-MAD ran with D3 dispersion. The slab is Rh64, with its lowest 32 atoms held, in a cell of 1.01 nm² by 22.5 Å, with a dipole correction. Its k-mesh is 2×2 shifted for structures and 3×3 shifted for energies, which are extrapolated from a Gaussian smearing of 0.2 eV. Each energy had a search for lower electronic states. rev-vdW-DF2's also tested for a magnet, and the other methods have spin only where it found one. In a bond or a structure the slab's atoms are marked (s) and the layer's (l), and z is from the slab's highest atom under the layer alone. Atoms count as bonded within 1.22 times the sum of their covalent radii plus 0.1 Å, and hollows of different stacking aren't told apart. Wavenumbers are with the slab held still, so by the reduced mass the stretch of a bond to one of its atoms is too low, by up to about half where that atom is much the lighter. The layer is held still too, so the stretch of a heavy atom's bond to one of its light atoms can be several times too low. The layer's copies are spectators, and whatever the equation names is added to them. Every structure has that same count, which stay whole on the slab but are arranged anew, and its energy is taken against the layer alone, as its own search arranged it, which needn't be the lowest way. What is added can squeeze the spectators into the rest of a small cell, which can cost more than on a wide face at this coverage. Only a metal atom that is added, bare or in a complex, may bond to spectators, and not if one of its ligands is their like. Any other bond to one counts as another species, and so as another step. Whether such a layer would form, or last at a process's temperature, isn't tested here. Each reactant and product is at its lowest found, in a cell of its own with the whole layer.", "the_layer_alone_in_rev-vdW-DF2": {"copies_by_their_bonds": {"C to 3 Rh": 6}}, "search": "The learned potential PET-MAD began 18 scans and 40 guesses with the bonds half made, tried tops in 64 further arrangements of the spectators, and refined the lowest. DFT tried 3 of its lowest paths, and a lower one may exist. Moves between sites, of the spectators too, are taken to be faster than the step.", "known_errors": ["Against 15 barriers of small molecules on Ru, Rh, Ir and NiAl, derived from measurements (three are those of functionals that match molecular beams, one of them RPBE), the mean absolute error was 0.41 eV (46% of the mean size) in rev-vdW-DF2, 0.50 (55%) in r²SCAN+rVV10, 0.35 (39%) in optB88-vdW and 0.16 (18%) in RPBE. On average rev-vdW-DF2 put the 7 from the gas 0.56 eV (77%) too low, the 5 splittings on the surface 0.29 eV (31%) too low and the 3 recombinations 0.28 eV (22%) too high. In rev-vdW-DF2, 29 differences between them of over 0.2 eV (0.87 on average) were 58% off, and 86% had the right sign. So rev-vdW-DF2 missed our pass mark (0.2 eV and 25%, with differences under 50% off and 85% right in sign). RPBE met it. Trends between faces are barely tested. No measured case had a halogen, a precursor or a large ligand, or was on Mo or a silicide.", "That check is of clean faces. Among spectators only two values were checked, water's binding among O on Ru and CO's barrier to burning among O on Rh (with 0.44 of a layer, against the measured 0.5), and the mean absolute error was 0.18 eV (20% of the mean size) in rev-vdW-DF2, 0.33 (37%) in r²SCAN+rVV10, 0.18 (21%) in optB88-vdW and 0.27 (30%) in RPBE. These are too few for a pass.", "A lower arrangement may exist. A fragment that is no step's reactant has seldom had such a start.", "Of 161 random states and tops on covered faces, a search twice as long from another seed found one lower by over 0.1 eV for 29 (18%), by 1.12 eV at most, and only a higher one for 25. It found one for 1 of the 2 that had none.", "In 14 random cases with no spin in the narrower cells, VASP's r²SCAN+rVV10 gave the saddles' heights over their two ends within 0.008 eV of this program's on average (1.0% of their mean size), and 0.04 eV at worst."], "outcome": "The top is a saddle that was converged on DFT's forces, with a negative curvature along its mode. DFT relaxations from its two sides gave the structures before and after it. Those could stop at 0.05 eV/Å, so either may be a shelf and no true minimum.", "top_above_the_reactants_eV": {"covered": {"rev-vdW-DF2": 0.73, "r²SCAN+rVV10": 0.72, "optB88-vdW": 0.83, "RPBE": 0.9, "range": "0.18 eV, 23% of their mean size (0.11 eV without RPBE)"}, "clean": {"rev-vdW-DF2": 0.68, "r²SCAN+rVV10": 0.65, "optB88-vdW": 0.79, "RPBE": 0.89}}, "top_above_the_free_molecule_eV": {"covered": {"rev-vdW-DF2": -0.36, "r²SCAN+rVV10": -0.59, "optB88-vdW": -0.32, "RPBE": 0.65, "range": "1.24 eV, 258% of their mean size (0.27 eV without RPBE)", "signs": "differ, but only by RPBE's"}, "clean": {"rev-vdW-DF2": 0.02, "r²SCAN+rVV10": -0.18, "optB88-vdW": 0.1, "RPBE": 0.86}}, "top_above_the_products_eV": {"covered": {"rev-vdW-DF2": 0.7, "r²SCAN+rVV10": 0.74, "optB88-vdW": 0.71, "RPBE": 0.65, "range": "0.09 eV, 13% of their mean size (0.04 eV without RPBE)"}, "clean": {"rev-vdW-DF2": 0.81, "r²SCAN+rVV10": 0.86, "optB88-vdW": 0.83, "RPBE": 0.78}}, "reaction_energy_eV": {"covered": {"rev-vdW-DF2": 0.04, "r²SCAN+rVV10": -0.02, "optB88-vdW": 0.13, "RPBE": 0.25, "range": "0.27 eV, 245% of their mean size (0.15 eV without RPBE)", "signs": "too near zero to tell"}, "clean": {"rev-vdW-DF2": -0.13, "r²SCAN+rVV10": -0.22, "optB88-vdW": -0.04, "RPBE": 0.12}}, "rise_of_the_top_from_the_clean_face_eV": {"rev-vdW-DF2": -0.38, "r²SCAN+rVV10": -0.41, "optB88-vdW": -0.41, "RPBE": -0.21, "range": "0.20 eV, 57% of their mean size (0.03 eV without RPBE)", "signs": "agree"}, "rates": {"about": "By transition-state theory, at kT/h over the highest in free energy of the top and the two sides, with no tunnelling, diffusion or count of equivalent paths. Where two fragments meet, a constant is per site, and is to be multiplied by both coverages. The adsorbate's atoms vibrate harmonically on a rigid slab, with imaginary modes and those under 50 cm⁻¹ raised to that, which understates the entropy of what is loosely bound. They leave out the layer's own vibrations and the entropy of its arrangements.", "°C": [200, 300, 400], "forward": {"rev-vdW-DF2_zero_point_change_to_the_top_eV": -0.17, "rev-vdW-DF2_prefactor_over_the_top_at_300_°C_per_s": "2.6e+12", "log10_rate_constant_per_s": {"rev-vdW-DF2": [6.4, 7.5, 8.3], "r²SCAN+rVV10": [6.6, 7.6, 8.4], "optB88-vdW": [5.3, 6.6, 7.5], "RPBE": [4.7, 6.1, 7.0], "range": [1.9, 1.5, 1.4], "range_without_RPBE": [1.3, 1.0, 0.9]}}, "backward": {"rev-vdW-DF2_zero_point_change_to_the_top_eV": -0.02, "rev-vdW-DF2_prefactor_over_the_top_at_300_°C_per_s": "1.7e+13", "log10_rate_constant_per_s": {"rev-vdW-DF2": [5.9, 7.3, 8.2], "r²SCAN+rVV10": [5.5, 6.9, 7.9], "optB88-vdW": [5.8, 7.2, 8.1], "RPBE": [6.4, 7.7, 8.5], "range": [0.9, 0.8, 0.6], "range_without_RPBE": [0.4, 0.4, 0.3]}}, "from_the_gas": {"about": "Of an ideal gas that is trapped at every collision, and then either leaves or takes this step, on 15 sites a nm². It assumes a free way to where the path begins, which may be a ready hole in the layer, so the real chance may be orders of magnitude lower.", "collisions_per_site_and_s_at_10_Pa": [14000.0, 13000.0, 12000.0], "log10_chance_per_collision_if_the_way_in_is_free": {"rev-vdW-DF2": [-0.2, -0.5, -0.9], "r²SCAN+rVV10": [0.0, 0.0, -0.1], "optB88-vdW": [-0.4, -0.8, -1.2], "RPBE": [-10.5, -9.3, -8.5], "range": [10.5, 9.3, 8.4], "range_without_RPBE": [0.4, 0.8, 1.1]}}}, "in_rev-vdW-DF2": {"apart": {"CH3OH*": "O to 1 Rh", "CH2OH*": "C to 1 Rh; O to 1 Rh", "H*": "H to 3 Rh"}, "along_the_path": {"before": {"eV_against_the_top_on_the_structures_mesh": -0.67, "parting_C1–H3_Å": 1.1, "bonded": "O to 1 Rh"}, "top": {"eV_against_the_top_on_the_structures_mesh": 0.0, "parting_C1–H3_Å": 1.52, "bonded": "C to 1 Rh; H to 1 Rh; O to 1 Rh"}, "after": {"eV_against_the_top_on_the_structures_mesh": -0.51, "parting_C1–H3_Å": 2.36, "bonded": "C to 1 Rh; H to 3 Rh; O to 1 Rh"}}, "at_the_top": {"bonds_to_the_slab_Å": {"C1–Rh(s)": [2.26], "H3–Rh(s)": [1.65], "O5–Rh(s)": [2.28]}, "own_bonds_Å": {"C1–H2": 1.1, "C1–H4": 1.1, "C1–O5": 1.42, "O5–H6": 0.99}, "bader_charge_e": 0.14, "bader_charges_e": {"C1": 0.35, "H2": 0.1, "H3": 0.02, "H4": 0.09, "O5": -1.03, "H6": 0.61}, "work_function_eV": {"the_layer_alone": 6.9, "with_it": 6.3}, "wavenumbers_cm-1": "919i 136 139 176 235 334 501 705 763 950 1105 1188 1349 1399 1788 2959 3044 3343", "to_the_nearest_spectators_Å": ["H6–O(l) 1.94", "H2–O(l) 2.93", "H3–C(l) 3.10"], "structure_Å": "C1 0.00 0.00 2.15; H2 -0.73 0.80 2.33; H3 1.23 0.15 1.27; H4 0.77 0.00 2.94; O5 -0.66 -1.25 2.10; H6 -0.06 -1.95 2.45; Rh(s) 0.29 0.54 -0.03; Rh(s) -1.05 -1.72 -0.10; O(l) 1.54 -3.07 2.50; O(l) -3.59 1.37 2.50; C(l) 4.31 -0.20 1.36"}}, "doubts": ["The barrier to getting through the layer from the gas has no estimate here, and may be what limits this step."], "run_times": ["a search for a fragment's layers with the learned potential PET-MAD (104 atoms): 1,546 s on 16 vCPUs (AMD EPYC).", "anneals by molecular dynamics, and relaxations with a learned potential, and not DFT (76 atoms): 81 s on one shared H100.", "relaxations with a learned potential, and not DFT (76 atoms): 2 s on one shared H100.", "rev-vdW-DF2 relaxation of a slab in our DFT code, 4 runs (76 atoms): 43 to 188 s each on 16 vCPUs (AMD EPYC).", "rev-vdW-DF2 single point on a slab in our DFT code, with a search for lower electronic states, 4 runs (76 to 82 atoms): 33 to 343 s each on 16 vCPUs (AMD EPYC).", "a search for a fragment's poses with the learned potential PET-MAD (70 atoms): 238 s on 16 vCPUs (AMD EPYC).", "a search for a step's saddles with the learned potential PET-MAD, 2 runs (70 to 82 atoms): 1,145 to 1,876 s each on 16 vCPUs (AMD EPYC, Intel Xeon).", "a search for a fragment's poses among spectators with the learned potential PET-MAD (82 atoms): 355 s on 16 vCPUs (AMD EPYC).", "rev-vdW-DF2 search for a saddle and its ends in our DFT code, with the learned potential PET-MAD choosing the steps (82 atoms): 816 s on 16 vCPUs (AMD EPYC).", "r²SCAN+rVV10 single point on a slab in our DFT code, with a search for lower electronic states, 2 runs (76 to 82 atoms): 191 s each on 16 vCPUs (AMD EPYC).", "optB88-vdW single point on a slab in our DFT code, with a search for lower electronic states, 2 runs (76 to 82 atoms): 56 to 153 s each on 16 vCPUs (AMD EPYC, Intel Xeon).", "RPBE single point on a slab in our DFT code, with a search for lower electronic states, 2 runs (76 to 82 atoms): 45 to 52 s each on 16 vCPUs (AMD EPYC).", "rev-vdW-DF2 force constants of an adsorbate by finite differences in our DFT code (82 atoms): 1,720 s on 16 vCPUs (Intel Xeon)."]}